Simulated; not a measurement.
{"formula": "Mn3Al9Si", "space_group": "P6_3/mmc", "property": "dilute substitutional solute", "of": {"solute": "As"}, "method": {"name": "r²SCAN supercell, relaxed in a fixed cell and corrected for its strain", "program": "dft", "known_error": "In pure non-magnetic metals, plain r²SCAN missed 22 measured heats of solution by 0.13 eV on average and up to 0.5, 32 changes of volume by 0.6 Å³ and up to 3.8, with transition metals' the worst, and 18 bindings with a vacancy by 0.07 eV and up to 0.2, and all three heats at saturation were 0.3 to 0.7 eV too high; no compound was checked; no magnet was checked in this functional."}, "notes": ["One atom of As took the place of one of Al or Si or Mn in a ferromagnetic supercell of 78 atoms that repeats every 10.7 Å, and the atoms were relaxed in the fixed cell. Each of four unlike sites was calculated.", "An element's sites are numbered in the order in which the structure lists them.", "The remaining notes are on the crystal's structure and ground state.", "r²SCAN can give a metal moments that are too large, or that the real one lacks, and can choose the wrong order."], "values": {"replaces": "Al", "site": ["Al", "6h", 0.4574, 0.9148, 0.25], "heat_of_solution_from_its_element_eV": 0.63, "chemical_potential_of_the_replaced_atom_for_that_heat_from_its_element_eV": -0.12, "heat_of_solution_at_saturation_eV": 1.76, "change_of_volume_Å3_per_solute_atom": 0.0}, "structure": {"cell": {"a": 7.47, "c": 7.677}, "sites": [["Mn", "6h", 0.1166, 0.2332, 0.25], ["Al", "6h", 0.4574, 0.9148, 0.25], ["Al", "12k", 0.2026, 0.4052, 0.562], ["Si", "2a", 0, 0, 0]], "relaxed_in": "r²SCAN", "starting_structure": "a calculated one from the Materials Project"}, "ground_state": {"method": "r²SCAN", "program": "dft", "energy_above_hull_meV_per_atom": 0, "magnetic_order": "ferromagnetic"}, "notes_on_the_results": {"notes": ["Its heat of solution on Al1 is 0.63 eV, counted from black As (space group Cmce, not its usual form). That is for the growth of the host that favours the solute most, with a chemical potential, counted from the element at 0 K, of −0.12 eV for Al, in equilibrium with solid MnAlSi from our own calculations and solid Mn₃Al₅ from Alexandria. The heat would be 0.71 eV on Si, 0.81 eV on Al2 and 2.09 eV on Mn, in the growth that favours each. So those differences needn't be site preferences. The As prefers the site of Al1 to that of Si by 0.17 eV where the host is grown poorest in Al, the site of Al1 to that of Si by 0.06 eV where it is poorest in Si, and the site of Al1 to that of Si by 0.33 eV where it is poorest in Mn. At saturation the heat on Al1 is 1.76 eV, with chemical potentials, counted from the elements at 0 K, of −1.13 eV for As and −0.12 eV for Al, in equilibrium with solid MnAlSi from our own calculations, solid AlAs from the Materials Project and solid Mn₃Al₅ from Alexandria. That heat depends on how stable solid MnAlSi and solid Mn₃Al₅ really are, for which only a predicted structure was used. The higher the heat at saturation, the less dissolves.", "With the As on Al1, relaxing moves the nearest atoms: 2 Mn by 0.09 Å inwards; 10 Al by 0.05 Å outwards on average. The As ends 0.23 Å off the site, and as nearest neighbours has 2 Mn at 2.37 Å and 10 Al at 2.70 to 3.02 Å. By the cell's stress and the host's bulk modulus, each atom of As would hardly change the crystal's volume, by 0.0 Å³. The As has next to no moment. It changes the crystal's net moment by −0.21 μB.", "On Si the As would change the volume by +3.3 Å³, and has 6 Mn at 2.45 Å and 6 Al at 2.74 Å. On Al2 it would change the volume by +2.1 Å³, and has 3 Mn at 2.60 to 2.67 Å, 1 Si at 2.73 Å and 9 Al at 2.78 to 2.99 Å. On Mn it would change the volume by +7.8 Å³, and has 2 Mn at 2.49 Å, 2 Si at 2.54 Å and 8 Al at 2.60 to 2.80 Å.", "No site between the atoms was calculated. Each cell was relaxed again after the As had been pushed 0.3 Å off its place, so that no symmetry could hold it. That gained no more than 0.02 eV. A lower form may still have been missed. Zero-point motion and the entropy of vibrations are left out."]}, "run_times": {"this_property": ["Choice of a supercell: 2 s on 16 vCPUs (AMD EPYC).", "r²SCAN single point (26 atoms, 525 k-points, spin-polarised): 10 s on one H100 GPU.", "r²SCAN single point, 6 runs (spin-polarised): from 2.6 min (26 atoms, 525 k-points) to 8.9 min (78 atoms, 175 k-points) on 16 vCPUs (AMD EPYC), summing to 29 min.", "r²SCAN relaxation in a fixed cell, 12 runs (78 atoms, 3×3×3 k-mesh, spin-polarised): from 32 s (3 steps) to 3.1 min (6 steps) on 16 vCPUs (AMD EPYC), summing to 27 min.", "Together these used 15 vCPU-hours and 10 s of an H100.", "Its runs, timed or not, include those on the perfect crystal, but not any shared ones behind its elements' energies and its competing phases."]}}